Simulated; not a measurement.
{"series": "Ions by the loss of NEt2 from In(NEt2)X2, in the gas", "what_changes": "the ligand X", "about": "These values are gathered from the members' own records, and the series may have further members that aren't given here. A pair of members is compared in the methods that have both. The methods disagree on it if two put it in opposite orders, each by more than any stated margin, and it's otherwise too close to tell if one is within that margin. Signs are counted likewise. A percentage is null where the mean size is within the margin. Agreement between methods doesn't show that they're right.", "quantities": [{"quantity": "the threshold at 0 K of dissociative attachment, with the electron on what is lost, in eV", "methods_and_checks": ["A threshold is the least energy that an electron has to bring for the parts at rest, with no barrier or resonance calculated, and a negative one means that the step gives out energy. Single points in PySCF, in a triple-zeta basis with diffuse functions (quadruple zeta for CCSD(T)), on ωB97X-D3(BJ) structures, with a shared spin–orbit shift and, unless the value is vertical, zero-point energy. A member may never have been made. Each ion has the lowest form that any start reached. Other isomers weren't searched for, and may lie lower. Thresholds of attachment aren't checked against measurements."], "members": [{"member": "e⁻ + InH2(NEt2) → InH2 + NEt2⁻ (X = H)", "ωB97M-V": 1.99, "PBE0-D3(BJ)": 1.93, "r²SCAN-D4": 1.81, "B2GP-PLYP-D3(BJ)": 2.08, "CCSD(T)": 2.06}, {"member": "e⁻ + InMe2(NEt2) → InMe2 + NEt2⁻ (X = Me)", "ωB97M-V": 2.0, "PBE0-D3(BJ)": 1.92, "r²SCAN-D4": 1.78, "B2GP-PLYP-D3(BJ)": 2.05}, {"member": "e⁻ + InCl2(NEt2) → InCl2 + NEt2⁻ (X = Cl)", "ωB97M-V": 1.72, "PBE0-D3(BJ)": 1.63, "r²SCAN-D4": 1.49, "B2GP-PLYP-D3(BJ)": 1.77}], "agreement": {"margin": 0.05, "all methods": {"on_each_member's_sign": {"agree": 3, "disagree": 0}, "on_each_pair's_order": {"agree": 2, "disagree": 0, "too_close_to_tell": 1}}, "PBE0-D3(BJ) against ωB97M-V": {"on_each_member's_sign": {"agree": 3, "disagree": 0}, "on_each_pair's_order": {"agree": 2, "disagree": 0, "too_close_to_tell": 1}, "mean_difference": -0.0767, "mean_absolute_difference_as_percent_of_the_mean_size": 4.0, "mean_absolute_difference_in_changes_between_members_as_percent_of_their_mean_size": 10.7}, "r²SCAN-D4 against ωB97M-V": {"on_each_member's_sign": {"agree": 3, "disagree": 0}, "on_each_pair's_order": {"agree": 2, "disagree": 0, "too_close_to_tell": 1}, "mean_difference": -0.21, "mean_absolute_difference_as_percent_of_the_mean_size": 11.0, "mean_absolute_difference_in_changes_between_members_as_percent_of_their_mean_size": 17.9}, "B2GP-PLYP-D3(BJ) against ωB97M-V": {"on_each_member's_sign": {"agree": 3, "disagree": 0}, "on_each_pair's_order": {"agree": 2, "disagree": 0, "too_close_to_tell": 1}, "mean_difference": 0.0633, "mean_absolute_difference_as_percent_of_the_mean_size": 3.3, "mean_absolute_difference_in_changes_between_members_as_percent_of_their_mean_size": 14.3}}}, {"quantity": "the threshold at 0 K of dissociative ionisation, in eV", "methods_and_checks": ["A threshold is the least energy that an electron has to bring for the parts at rest, with no barrier or resonance calculated, and a negative one means that the step gives out energy. Single points in PySCF, in a triple-zeta basis with diffuse functions (quadruple zeta for CCSD(T)), on ωB97X-D3(BJ) structures, with a shared spin–orbit shift and, unless the value is vertical, zero-point energy. A member may never have been made. Each ion has the lowest form that any start reached. Other isomers weren't searched for, and may lie lower. The check that follows covers only the members that are marked as within it. On 16 measured thresholds of dissociative ionisation (of halomethanes, three hydrides and three carbonyls), ωB97M-V is off by a mean of 0.25 eV (2.1%), which passes the limit of 3% that was set beforehand, as do its trends."], "members": [{"member": "e⁻ + InH2(NEt2) → InH2⁺ + NEt2 + 2 e⁻ (X = H)", "ωB97M-V": 9.31, "PBE0-D3(BJ)": 9.22, "r²SCAN-D4": 9.21, "B2GP-PLYP-D3(BJ)": 9.39, "CCSD(T)": 9.47}, {"member": "e⁻ + InMe2(NEt2) → InMe2⁺ + NEt2 + 2 e⁻ (X = Me)", "ωB97M-V": 8.47, "PBE0-D3(BJ)": 8.3, "r²SCAN-D4": 8.28, "B2GP-PLYP-D3(BJ)": 8.5}, {"member": "e⁻ + InCl2(NEt2) → InCl2⁺ + NEt2 + 2 e⁻ (X = Cl)", "ωB97M-V": 10.47, "PBE0-D3(BJ)": 10.35, "r²SCAN-D4": 10.33, "B2GP-PLYP-D3(BJ)": 10.57}], "agreement": {"margin": 0.05, "all methods": {"on_each_member's_sign": {"agree": 3, "disagree": 0}, "on_each_pair's_order": {"agree": 3, "disagree": 0}}, "PBE0-D3(BJ) against ωB97M-V": {"on_each_member's_sign": {"agree": 3, "disagree": 0}, "on_each_pair's_order": {"agree": 3, "disagree": 0}, "mean_difference": -0.127, "mean_absolute_difference_as_percent_of_the_mean_size": 1.3, "mean_absolute_difference_in_changes_between_members_as_percent_of_their_mean_size": 4.0}, "r²SCAN-D4 against ωB97M-V": {"on_each_member's_sign": {"agree": 3, "disagree": 0}, "on_each_pair's_order": {"agree": 3, "disagree": 0}, "mean_difference": -0.143, "mean_absolute_difference_as_percent_of_the_mean_size": 1.5, "mean_absolute_difference_in_changes_between_members_as_percent_of_their_mean_size": 4.5}, "B2GP-PLYP-D3(BJ) against ωB97M-V": {"on_each_member's_sign": {"agree": 3, "disagree": 0}, "on_each_pair's_order": {"agree": 3, "disagree": 0}, "mean_difference": 0.07, "mean_absolute_difference_as_percent_of_the_mean_size": 0.7, "mean_absolute_difference_in_changes_between_members_as_percent_of_their_mean_size": 3.5}}}, {"quantity": "the threshold at 0 K of dissociative attachment, with the electron on what remains, in eV", "methods_and_checks": ["A threshold is the least energy that an electron has to bring for the parts at rest, with no barrier or resonance calculated, and a negative one means that the step gives out energy. Single points in PySCF, in a triple-zeta basis with diffuse functions (quadruple zeta for CCSD(T)), on ωB97X-D3(BJ) structures, with a shared spin–orbit shift and, unless the value is vertical, zero-point energy. A member may never have been made. Each ion has the lowest form that any start reached. Other isomers weren't searched for, and may lie lower. Thresholds of attachment aren't checked against measurements."], "members": [{"member": "e⁻ + InH2(NEt2) → InH2⁻ + NEt2 (X = H)", "ωB97M-V": 1.29, "PBE0-D3(BJ)": 1.19, "r²SCAN-D4": 1.1, "B2GP-PLYP-D3(BJ)": 1.42, "CCSD(T)": 1.38}, {"member": "e⁻ + InMe2(NEt2) → InMe2⁻ + NEt2 (X = Me)", "ωB97M-V": 1.43, "PBE0-D3(BJ)": 1.34, "r²SCAN-D4": 1.21, "B2GP-PLYP-D3(BJ)": 1.48}, {"member": "e⁻ + InCl2(NEt2) → InCl2⁻ + NEt2 (X = Cl)", "ωB97M-V": -0.93, "PBE0-D3(BJ)": -1.0, "r²SCAN-D4": -1.1, "B2GP-PLYP-D3(BJ)": -0.91}], "agreement": {"margin": 0.05, "all methods": {"on_each_member's_sign": {"agree": 3, "disagree": 0}, "on_each_pair's_order": {"agree": 3, "disagree": 0}}, "PBE0-D3(BJ) against ωB97M-V": {"on_each_member's_sign": {"agree": 3, "disagree": 0}, "on_each_pair's_order": {"agree": 3, "disagree": 0}, "mean_difference": -0.0867, "mean_absolute_difference_as_percent_of_the_mean_size": 7.1, "mean_absolute_difference_in_changes_between_members_as_percent_of_their_mean_size": 1.3}, "r²SCAN-D4 against ωB97M-V": {"on_each_member's_sign": {"agree": 3, "disagree": 0}, "on_each_pair's_order": {"agree": 3, "disagree": 0}, "mean_difference": -0.193, "mean_absolute_difference_as_percent_of_the_mean_size": 15.9, "mean_absolute_difference_in_changes_between_members_as_percent_of_their_mean_size": 2.1}, "B2GP-PLYP-D3(BJ) against ωB97M-V": {"on_each_member's_sign": {"agree": 3, "disagree": 0}, "on_each_pair's_order": {"agree": 3, "disagree": 0}, "mean_difference": 0.0667, "mean_absolute_difference_as_percent_of_the_mean_size": 5.5, "mean_absolute_difference_in_changes_between_members_as_percent_of_their_mean_size": 4.7}}}]}